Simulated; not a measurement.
{"formula": "PtB", "space_group": "R-3m", "property": "plasma frequency and Fermi velocity", "method": {"name": "r²SCAN", "program": "The DFT code and BoltzTraP2 26.3.1", "known_error": "In our tests on 28 metals, its plasma frequencies missed the measured ones by 13% in the median and were mostly too high, most of all in the magnets Fe and FeSn, at 1.7 and 2.6 times the measured."}, "notes": ["BoltzTraP2 interpolated the bands from 11473 irreducible k-points. The sums over the Fermi surface are at 300 K, without spin–orbit coupling. The plasma frequency is Drude's, unscreened. All electrons are taken to have one mean free path λ, which isn't calculated. Correlations that make electrons heavier are left out."], "caution": "Some of these results are doubtful; see the notes after them.", "structure": {"cell": {"a": 3.079, "c": 17.012}, "sites": [["Pt", "6c", 0, 0, 0.2363], ["B", "6c", 0, 0, 0.362]], "relaxed_in": "r²SCAN", "starting_structure": "a calculated one from the Open Quantum Materials Database"}, "values": {"plasma_frequency_eV": 3.8, "rms_fermi_velocity_1e5_m_per_s": 5.74, "resistivity_times_mean_free_path_1e-16_ohm_m2": 23.4, "lowest_plasma_frequency_eV": 2.38, "highest_plasma_frequency_eV": 4.35, "resistivity_times_mean_free_path_along_best_axis_1e-16_ohm_m2": 19.4, "resistivity_times_mean_free_path_along_worst_axis_1e-16_ohm_m2": 39.8}, "ground_state": {"method": "r²SCAN", "program": "dft", "energy_above_hull_meV_per_atom": 13, "magnetic_order": "none"}, "notes_on_the_results": {"notes": ["The plasma frequency is 4.35 eV in the ab plane and 2.38 along c, with a root mean square of 3.80. On their own k-mesh, these sums have 0.20 states per eV and atom at the Fermi level.", "The resistivity times λ is 19.4 × 10⁻¹⁶ Ω m² in the ab plane and 39.8 along c, with a harmonic mean of 23.4.", "These figures aren't quite converged: between the two densest k-meshes that were used, the lowest, the middle and the highest plasma frequency differ by 0.03, 0.22 and 0.22 eV, and their root mean square by 5%."]}, "run_times": {"this_property": ["r²SCAN single point with band energies, 6 runs (4 atoms, 1,323 k-points): from 8 s (bands at 169 k-points) to 13 s (bands at 320 k-points) on 4 vCPUs (AMD EPYC), summing to 61 s.", "r²SCAN single point with band energies, 7 runs (4 atoms, 1,323 k-points): from 7 s (bands at 1,248 k-points) to 12 s (bands at 2,868 k-points) on 16 vCPUs (AMD EPYC), summing to 65 s.", "BoltzTraP2, band interpolation and Boltzmann transport, 3 runs (4 atoms, 2 bands): from 8 s (169 irreducible k-points) to 14 s (1,248 irreducible k-points) on 4 vCPUs (AMD EPYC), summing to 31 s.", "BoltzTraP2, band interpolation and Boltzmann transport, 2 runs (4 atoms, 2 bands): 51 s (3,818 irreducible k-points) and 8.2 min (11,473 irreducible k-points) on 32 vCPUs (Intel Xeon).", "Together these used 5.2 vCPU-hours."]}}